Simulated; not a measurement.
{"formula": "C12H12Ho2N2O16", "space_group": "P-1", "property": "refractive index and optical absorption", "method": {"name": "r²SCAN+rVV10 by independent particles, moved to HSE06's gap, without excitons, local fields, phonons or spin–orbit coupling", "program": "our DFT code"}, "notes": ["Local fields, which are strong in a molecule or a molecular ion, would lower the index most along its bonds, and can halve the birefringence, though they hardly changed a carbonate's. The 4f electrons of Ho are held in the core, so every transition from or to them is missing, and the real crystal can absorb light below these onsets.", "Coordinates of k are in the reciprocal axes of the conventional cell.", "The remaining notes are on the crystal's structure and ground state.", "Ho is calculated as trivalent, with its 4f electrons held in the core, so their moment and levels are left out. Its PAW file is pslibrary's, regenerated with an added f projector that was set by agreement with VASP.", "The gap in r²SCAN+rVV10 is usually too narrow, but the 4f levels that are left out, above all Pr's and Tb's, can really lie inside a wide gap, and make the real one narrower still."], "structure": {"cell": {"a": 6.594, "b": 7.737, "c": 9.092, "alpha": 95.58, "beta": 111.93, "gamma": 94.37}, "sites": [["N", "2i", 0.0686, 0.376, 0.4104], ["H", "2i", 0.0164, 0.8244, 0.7823], ["H", "2i", 0.0385, 0.778, 0.4505], ["H", "2i", 0.0665, 0.4348, 0.9071], ["H", "2i", 0.1057, 0.2384, 0.8862], ["H", "2i", 0.2444, 0.2954, 0.2736], ["H", "2i", 0.2472, 0.7386, 0.6288], ["Ho", "2i", 0.3799, 0.7657, 0.2153], ["C", "2i", 0.0971, 0.6784, 0.5286], ["C", "2i", 0.1285, 0.2375, 0.3203], ["C", "2i", 0.1632, 0.5394, 0.4349], ["C", "2i", 0.2384, 0.0997, 0.4216], ["C", "2i", 0.3893, 0.0367, 0.9833], ["C", "2i", 0.4168, 0.5301, 0.9243], ["O", "2i", -0.0027, 0.6838, 0.0967], ["O", "2i", 0.2437, 0.956, 0.3485], ["O", "2i", 0.2796, 0.9904, 0.0616], ["O", "2i", 0.3044, 0.5832, 0.3802], ["O", "2i", 0.2825, 0.6267, 0.9465], ["O", "2i", 0.3147, 0.1365, 0.5713], ["O", "2i", 0.3372, 0.1387, 0.8788], ["O", "2i", 0.425, 0.4757, 0.7931]], "relaxed_in": "r²SCAN+rVV10", "starting_structure": "a measured one from the Crystallography Open Database"}, "values": {"refractive_index_at_long_wavelengths": 1.67, "electronic_permittivity": 2.78, "refractive_index_at_589_nm": 1.69, "refractive_index_at_589_nm_by_polarisation": {"at 43° from a": 1.6, "at 11° from b": 1.71, "at 23° from c": 1.75}, "birefringence_at_long_wavelengths": 0.141, "birefringence_at_589_nm": 0.15, "abbe_number": 47, "onset_of_direct_absorption_at_1_per_μm_eV": 5.22, "onset_above_band_gap_eV": 0.35, "onset_of_direct_absorption_at_10_per_μm_eV": 6.23, "direct_absorption_at_589_nm_per_μm": 0, "efficiency_of_an_ideal_solar_cell_0.5_μm_thick_by_direct_absorption_percent": 0.0}, "ground_state": {"method": "r²SCAN+rVV10", "program": "our DFT code", "energy_above_hull_meV_per_atom": 121, "magnetic_order_without_4f_moments": "none"}, "notes_on_the_results": {"notes": ["Every transition is moved up by 1.20 eV, which makes the least direct gap 4.87 eV, as in HSE06. That is also its band gap.", "The transition across r²SCAN+rVV10's least direct gap, at the zone-boundary point k = (0, 0, 0.5), is weak: its Kane energy 2|p|²/m is 0.02 eV, as a mean over polarisations. The first transition at that point whose mean Kane energy is 1 eV or more lies 1.68 eV higher.", "Direct absorption that is under 1 per μm, but can still matter in a thick piece, begins at the least direct gap of 4.87 eV.", "Some polarisation reaches 1 per μm at 5.14 eV, and at 5.32 eV all of them do, a spread of 0.18 eV. The first polarisation lies at 41° from b and the last nearly perpendicular to the bc plane, 58° apart. In between, the strongest absorption falls back to 1.0 per μm, at 5.19 eV.", "Up to 12 eV, the mean ε₂, smoothed, has peaks of 2.1 at 6.8 eV, 1.6 at 7.6 eV, 1.5 at 8.2 eV and 3.0 at 10.2 eV.", "The onsets share the error of HSE06's gap. In our tests on crystals other than halides to which it gave 4 to 6 eV, HSE06 missed 14 measured band gaps by 0.4 eV on average, nearly always too narrow, and 28 edges of absorption by as much, either way."], "on_the_method": {"known_error": "We have no test with 4f electrons held in the core, and in our tests on 54 other crystals with direct gaps over 1.2 eV, it missed the refractive index measured below the gap by 3% on average."}}, "run_times": {"this_property": ["Our DFT code, HSE06 single point with band energies (44 atoms, 12 k-points, bands at 6 k-points): 4.1 min on 16 vCPUs (AMD EPYC).", "Our DFT code, r²SCAN+rVV10 single point with independent-particle optics, 2 runs (44 atoms, 45 k-points): 31 s (1 k-point for the optics, 76 empty bands) and 4.2 min (115 empty bands) on 16 vCPUs (AMD EPYC).", "Together these used 2.3 vCPU-hours."]}}